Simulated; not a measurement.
{"formula": "CrPd2Pt5", "space_group": "I4/mmm", "property": "relaxed structure and formation energy", "method": {"name": "r²SCAN", "program": "dft", "known_error": "On magnetic metals in our tests, it missed measured formation enthalpies by 0.08 eV per atom and volumes by 2% on average. Its competing phases and elements may have used one too. Put on one zero, their energies agreed within 0.13 meV per atom in nine of ten, but about one magnetic run in fifty ended in another state."}, "notes": ["A learned potential took the relaxation's first steps, and DFT finished it. No distortion of lower symmetry was looked for, except any that an order of spins or orbitals brings, so the crystal may be unstable against one.", "The values with spin–orbit coupling rest on a further run, with no atom moved and the spins started along c. All the others leave it out.", "The hull is built from a list of measured and predicted phases of these elements, in the same method. Most of those were relaxed by a learned potential and then loosely by DFT, which in a few left the potential's cell as it was.", "In our tests the cohesive energies of 22 transition metals missed by 0.4 eV per atom on average, and a compound carries its elements' errors in proportion.", "The states at the Fermi level are averaged over about 0.1 eV.", "A label such as Pt1 counts that element's sites, in the structure's order.", "The formation energy is relative to antiferromagnetic bcc Cr, fcc Pd (ferromagnetic in r²SCAN, unlike the real metal; the moments lower that metal by about 10 meV per Pd atom) and fcc Pt.", "Our list of phases has no other structure of this formula, so none was compared.", "r²SCAN puts the magnetic metals Cr, Fe and Co too low in energy beside many of their compounds, so one that has been made can seem unstable, most of all where that element is among its competing phases. In our tests, the formation energies of CoSb, Co₂P, Zr₂Co, HfCo₂, FeGe, FeSi and Cr₃Si lay about 0.1 to 0.2 eV per atom above measured ones, but those of Pt's alloys with Cr or Fe (CrPt₃, FePt, FePt₃ and Fe₃Pt) lay about as far below.", "r²SCAN can give a metal moments that are too large, or that the real one lacks, and can choose the wrong order."], "caution": "Some of these results are doubtful; see the notes after them.", "structure": {"cell": {"a": 3.91, "c": 15.649}, "sites": [["Cr", "2a", 0, 0, 0], ["Pd", "4e", 0, 0, 0.2527], ["Pt", "2b", 0, 0, 0.5], ["Pt", "8g", 0, 0.5, 0.1213]], "relaxed_in": "r²SCAN", "before_relaxation": {"source": "a guess, made by putting other elements into another crystal's structure, and relaxing or resizing it with learned potentials", "space_group": "I4/mmm", "cell": {"a": 3.915, "c": 15.637}, "sites": [["Cr", "2a", 0, 0, 0], ["Pd", "4e", 0, 0, 0.2518], ["Pt", "2b", 0, 0, 0.5], ["Pt", "8g", 0, 0.5, 0.1217]]}}, "values": {"formation_energy_eV_per_atom": -0.201, "energy_above_hull_meV_per_atom": 0, "cohesive_energy_eV_per_atom": 5.21, "band_gap_eV": 0.0, "states_at_fermi_level_per_eV_per_atom": 1.34, "unenhanced_sommerfeld_coefficient_mJ_per_K2_per_mol_of_atoms": 3.16, "density_g_per_cm3": 17.21, "volume_Å3_per_atom": 14.95, "magnetic_order": "antiferromagnetic", "kind_of_order_is_decided_in_this_method": false, "net_moment_μB_per_formula_unit": 0.0, "formation_energy_with_spin_orbit_eV_per_atom": -0.195, "band_gap_with_spin_orbit_eV": 0.0, "states_at_fermi_level_with_spin_orbit_per_eV_per_atom": 1.26, "dimensions_of_bonding": 3, "is_polar": false, "nearest_neighbours_Å": {"Cr–Pt": 2.73, "Pt–Pt": 2.73, "Pd–Pd": 2.77}, "neighbours": {"Cr": "12 Pt (8 at 2.73 and 4 at 2.76 Å) [cuboctahedron]", "Pd": "4 Pd at 2.77 Å and 8 Pt (4 at 2.78 and 4 at 2.84 Å) [cuboctahedron]", "Pt1": "8 Pt at 2.73 Å and 4 Cr at 2.76 Å [cuboctahedron]", "Pt2": "2 Cr at 2.73 Å, 6 Pt (2 at 2.73 and 4 at 2.76 Å) and 4 Pd (2 at 2.78 and 2 at 2.84 Å) [cuboctahedron]"}, "shortest_distances_of_other_pairs_Å": {"Cr–Cr": 3.91, "Cr–Pd": 3.95}, "lowest_mixture_of_other_formulas": [{"formula": "CrPdPt6", "space_group": "P4/mmm", "share_of_atoms": 0.667, "formation_energy_eV_per_atom": -0.202, "structure_is_from": "Alexandria"}, {"formula": "CrPd4Pt3", "space_group": "Immm", "share_of_atoms": 0.333, "formation_energy_eV_per_atom": -0.171, "structure_is_by_analogy": true}], "energy_above_that_mixture_meV_per_atom": -9}, "notes_on_the_results": {"notes": ["The relaxed crystal is itself among the listed phases, one built by analogy with a form of FePd₂Pt₅.", "The magnetic order is undecided, since the lowest states are too close to rank with confidence."]}, "run_times": {"relaxation_and_ground_state": ["The learned potential PET-OMat, first guess at the structure, which DFT may not use (8 atoms): 7 s on 4 vCPUs (Intel Xeon).", "r²SCAN single point, 7 runs: from 11 s (8 atoms, 64 k-points, spin-polarised) to 39 s (16 atoms, 196 k-points, spin-polarised, light settings) on 4 vCPUs (AMD EPYC), summing to 2.7 min.", "r²SCAN single point, 5 runs (spin-polarised): from 15 s (16 atoms, 200 k-points, light settings) to 35 s (32 atoms, 98 k-points, light settings) on 16 vCPUs (AMD EPYC), summing to 2.0 min.", "r²SCAN relaxation, 2 runs (spin-polarised): 14 s (8 atoms, 400 k-points, 5 steps) and 34 s (16 atoms, 200 k-points, 4 steps) on 16 vCPUs (AMD EPYC).", "r²SCAN single point with band energies (16 atoms, 400 k-points, bands at 168 k-points, spin-polarised): 62 s on 16 vCPUs (AMD EPYC).", "r²SCAN single point with density of states (16 atoms, 72 k-points, 576-point k-mesh for the density of states, spin-polarised): 30 s on 16 vCPUs (AMD EPYC).", "r²SCAN+SOC single point with density of states (16 atoms, 72 k-points, 576-point k-mesh for the density of states): 7.7 min on 16 vCPUs (AMD EPYC).", "Together these used 3.4 vCPU-hours."]}}